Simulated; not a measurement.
{"formula": "GdPdIn", "space_group": "P-62m", "property": "magnetic moments under pressure", "method": {"name": "r²SCAN, from cells of slightly less and more volume with the shape and atoms relaxed, at 0 K", "program": "dft", "known_error": "In our tests of r²SCAN on three strongly magnetic metals, the net moment's fall with pressure was within 12% of the measured one in two of them, but three times too small in YFe₂, and in 29 crystals whose d ln m/d ln V was 1 or more, another meta-GGA found no magnetic order in half, and typically differed by a factor of two in the rest."}, "notes": ["The remaining notes are on the crystal's structure and ground state.", "r²SCAN can choose the wrong magnetic order in a metal."], "structure": {"cell": {"a": 7.685, "c": 3.906}, "sites": [["Gd", "3f", 0.4095, 0, 0], ["Pd", "1a", 0, 0, 0], ["Pd", "2d", "1/3", "2/3", 0.5], ["In", "3g", 0.7441, 0, 0.5]], "relaxed_in": "r²SCAN", "starting_structure": "a calculated one from the Materials Project"}, "values": {"log_moment_slope_with_log_volume": 0.09, "hydrostatic_bulk_modulus_GPa": 92.1}, "ground_state": {"method": "r²SCAN", "program": "dft", "energy_above_hull_meV_per_atom": 0, "magnetic_order": "ferromagnetic"}, "notes_on_the_results": {"notes": ["With 2% less and more volume (steps of 0.02 in ln V), and the shape and atoms relaxed, in the same magnetic order, the pressure changes by +1.93 and −1.76 GPa, which is a bulk modulus of 92.1 GPa. Each 1% of volume changes a by 0.28% and c by 0.44%.", "The integral of the spin density's size, which is 2.52 μB per atom, changes by −0.18% when squeezed and by +0.19% when stretched, so d ln m/d ln V is 0.09. The net moment changes by −0.012 and +0.013 μB per formula unit."]}, "run_times": {"this_property": ["r²SCAN relaxation in a fixed cell, 7 runs (9 atoms, 637 k-points, spin-polarised): from 25 s (1 step) to 48 s (3 steps) on 16 vCPUs (AMD EPYC), summing to 4.4 min."]}}